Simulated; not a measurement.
{"formula": "BaNd2O4", "space_group": "Pnma", "property": "electric field gradients and quadrupole couplings", "method": {"name": "r²SCAN", "program": "our DFT code", "known_error": "In our tests on 74 crystals, 83 quadrupole couplings of various elements lay typically 10% from the measured ones, and within 25% four times in five, though small ones can be far off."}, "notes": ["The gradients are for atoms at rest. Vzz is the tensor's principal value of largest size. A coupling is the size of eQVzz/h, for the isotope's tabulated quadrupole moment Q (Stone, IAEA, INDC(NDS)-0833, 2021). A site's number counts its element's sites in the structure's order.", "Any hyperfine field from the 4f moments of Nd is left out.", "The remaining notes are on the crystal's structure and ground state.", "Nd is calculated as trivalent, with its 4f electrons held in the core, so their moment and levels are left out. Its PAW file is pslibrary's, regenerated with an added f projector that was set by agreement with VASP.", "The gap in r²SCAN is usually too narrow, but the 4f levels that are left out, above all Pr's and Tb's, can really lie inside a wide gap, and make the real one narrower still."], "caution": "Some of these results are doubtful; see the notes after them.", "structure": {"cell": {"a": 10.631, "b": 3.617, "c": 12.523}, "sites": [["Ba", "4c", 0.2495, 0.25, 0.1473], ["Nd", "4c", 0.075, 0.25, 0.8874], ["Nd", "4c", 0.0811, 0.25, 0.389], ["O", "4c", 0.0705, 0.25, 0.5771], ["O", "4c", 0.2873, 0.25, 0.8284], ["O", "4c", 0.376, 0.25, 0.5179], ["O", "4c", 0.4869, 0.25, 0.2828]], "relaxed_in": "r²SCAN", "starting_structure": "a calculated one from the Materials Project"}, "values": {"sites": {"Ba": {"Vzz_1e21_V_per_m2": -5.68, "asymmetry": 0.69, "isotope": "137Ba", "quadrupole_coupling_size_MHz": 32.4, "highest_NQR_line_MHz": 17.4}, "Nd1": {"Vzz_1e21_V_per_m2": null}, "Nd2": {"Vzz_1e21_V_per_m2": null}, "O1": {"Vzz_1e21_V_per_m2": -1.31, "asymmetry": 0.58, "Vzz_axis": "at 12° to its shortest bond (to Nd)", "isotope": "17O", "quadrupole_coupling_size_MHz": 0.809, "highest_NQR_line_MHz": 0.23}, "O2": {"Vzz_1e21_V_per_m2": -1.75, "asymmetry": 0.95, "Vzz_axis": "at 14° to its shortest bond (to Nd)", "isotope": "17O", "quadrupole_coupling_size_MHz": 1.09, "highest_NQR_line_MHz": 0.29}, "O3": {"Vzz_1e21_V_per_m2": -0.43, "asymmetry": 0.12, "Vzz_axis": "at 67° to its shortest bond (to Nd)", "isotope": "17O", "quadrupole_coupling_size_MHz": 0.267, "highest_NQR_line_MHz": 0.08}, "O4": {"Vzz_1e21_V_per_m2": 2.53, "asymmetry": 0.47, "Vzz_axis": "at 88° to its shortest bond (to Nd)", "isotope": "17O", "quadrupole_coupling_size_MHz": 1.56, "highest_NQR_line_MHz": 0.451}}}, "ground_state": {"method": "r²SCAN", "program": "our DFT code", "energy_above_hull_meV_per_atom": 0, "magnetic_order_without_4f_moments": "none"}, "notes_on_the_results": {"notes": ["In 10²¹ V/m², Vzz comes out as +8.68 (asymmetry 0.85) at Nd1 and +13.8 (asymmetry 0.37) at Nd2. That isn't given as a value, since the 4f electrons are frozen as a round shell, which leaves out their own gradient.", "By Löwdin's projections, O1's p orbital along the axis of Vzz holds 1.68 electrons, and the two across it 1.66 each on average; O2's p orbital along the axis of Vzz holds 1.68 electrons, and the two across it 1.66 each on average; O4's p orbital along the axis of Vzz holds 1.65 electrons, and the two across it 1.67 each on average. These counts move charge from anions to cations, so they compare only between sites with like neighbours, and to about 0.03 electron. In our tests an imbalance of under 0.2 electron followed the gradient poorly.", "Where the asymmetry is near 1, Vzz's sign and axis say little.", "The remaining notes are on the crystal's structure and ground state.", "Learned potentials relaxed some other structures of this formula and put them higher, and DFT didn't calculate them, so one may still be lower."]}, "run_times": {"this_property": ["Our DFT code, r²SCAN single point with electric field gradients (28 atoms, 90 k-points): 12 s on 16 vCPUs (AMD EPYC).", "Our DFT code, r²SCAN single point (28 atoms, 90 k-points): 18 s on 16 vCPUs (AMD EPYC).", "Together these used 8.0 vCPU-minutes."]}}